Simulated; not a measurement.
{"formula": "WMn3Pt12", "space_group": "P4/mmm", "property": "relaxed structure and formation energy", "method": {"name": "r²SCAN", "program": "our DFT code", "known_error": "On magnetic metals in our tests, it missed measured formation enthalpies by 0.08 eV per atom and volumes by 2% on average. Its competing phases and elements may have used any of our builds. Put on one zero, their energies agreed within 0.13 meV per atom in nine of ten, but about one magnetic run in fifty ended in another state."}, "notes": ["A learned potential took the relaxation's first steps, and DFT finished it. No distortion of lower symmetry was looked for, except any that an order of spins or orbitals brings, so the crystal may be unstable against one.", "The values with spin–orbit coupling rest on a further run, with no atom moved and the spins started along c. All the others leave it out. In our tests on six compounds, our DFT code and VASP differed by 0.01 eV per atom on average in the coupling's effect on the formation energy.", "The hull is built from a list of measured and predicted phases of these elements, in the same method. Most of those were relaxed by a learned potential and then loosely by DFT, which in a few left the potential's cell as it was.", "In our tests the cohesive energies of 22 transition metals missed by 0.4 eV per atom on average, and a compound carries its elements' errors in proportion.", "The states at the Fermi level are averaged over about 0.1 eV.", "A label such as Mn1 counts that element's sites, in the structure's order.", "The formation energy is relative to bcc W, antiferromagnetic δ-Mn (lower in r²SCAN than its usual form) and fcc Pt.", "Our list of phases has no other structure of this formula, so none was compared.", "r²SCAN can give a metal moments that are too large, or that the real one lacks, and can choose the wrong order."], "caution": "Some of these results are doubtful; see the notes after them.", "values": {"formation_energy_eV_per_atom": -0.454, "energy_above_hull_meV_per_atom": 7, "cohesive_energy_eV_per_atom": 5.82, "band_gap_eV": 0.0, "states_at_fermi_level_per_eV_per_atom": 0.69, "unenhanced_sommerfeld_coefficient_mJ_per_K2_per_mol_of_atoms": 1.62, "density_g_per_cm3": 18.52, "volume_Å3_per_atom": 15.07, "magnetic_order": "ferromagnetic", "kind_of_order_is_decided_in_this_method": false, "net_moment_μB_per_formula_unit": 14.54, "formation_energy_with_spin_orbit_eV_per_atom": -0.433, "band_gap_with_spin_orbit_eV": 0.0, "states_at_fermi_level_with_spin_orbit_per_eV_per_atom": 0.68, "dimensions_of_bonding": 3, "is_polar": false, "nearest_neighbours_Å": {"Mn–Pt": 2.73, "Pt–Pt": 2.74, "W–Pt": 2.74}, "neighbours": {"W": "12 Pt (8 at 2.74 and 4 at 2.77 Å) [cuboctahedron]", "Mn1 and Mn2": "12 Pt at 2.73 to 2.85 Å [cuboctahedron]", "Pt1": "8 Pt at 2.74 Å and 4 W at 2.77 Å [cuboctahedron]", "Pt2 and Pt3": "8 Pt at 2.77 to 2.79 Å and 4 Mn at 2.77 to 2.78 Å [cuboctahedron]", "Pt4": "2 W at 2.74 Å, 8 Pt (2 at 2.74, 4 at 2.77 and 2 at 2.79 Å) and 2 Mn at 2.85 Å [cuboctahedron]", "Pt5": "4 Mn (2 at 2.73 and 2 at 2.77 Å) and 8 Pt (6 at 2.77 and 2 at 2.79 Å) [cuboctahedron]"}, "shortest_distances_of_other_pairs_Å": {"Mn–Mn": 3.84, "W–W": 3.92, "W–Mn": 3.99}, "lowest_mixture_of_other_formulas": [{"formula": "MnPt3", "space_group": "Pm-3m", "share_of_atoms": 0.75, "formation_energy_eV_per_atom": -0.515, "structure_is_from": "the Materials Project"}, {"formula": "WPt4", "space_group": "I4/m", "share_of_atoms": 0.156, "formation_energy_eV_per_atom": -0.276, "structure_is_by_analogy": true}, {"formula": "WPt2", "space_group": "Immm", "share_of_atoms": 0.094, "formation_energy_eV_per_atom": -0.348, "structure_is_from": "the Materials Project"}], "energy_above_that_mixture_meV_per_atom": 7}, "structure": {"cell": {"a": 3.923, "c": 15.67}, "sites": [["W", "1a", 0, 0, 0], ["Mn", "1b", 0, 0, 0.5], ["Mn", "2g", 0, 0, 0.2548], ["Pt", "1c", 0.5, 0.5, 0], ["Pt", "1d", 0.5, 0.5, 0.5], ["Pt", "2h", 0.5, 0.5, 0.2493], ["Pt", "4i", 0, 0.5, 0.1224], ["Pt", "4i", 0, 0.5, 0.3756]], "relaxed_in": "r²SCAN", "before_relaxation": {"source": "a calculated one from the Alexandria database", "space_group": "P4/mmm", "cell": {"a": 3.945, "c": 15.775}, "sites": [["W", "1a", 0, 0, 0], ["Mn", "1b", 0, 0, 0.5], ["Mn", "2g", 0, 0, 0.255], ["Pt", "1c", 0.5, 0.5, 0], ["Pt", "1d", 0.5, 0.5, 0.5], ["Pt", "2h", 0.5, 0.5, 0.2499], ["Pt", "4i", 0, 0.5, 0.123], ["Pt", "4i", 0, 0.5, 0.3758]]}}, "notes_on_the_results": {"notes": ["The magnetic order is undecided, since the lowest states are too close to rank with confidence."]}, "run_times": {"relaxation_and_ground_state": ["The learned potential PET-OMat, first guess at the structure, which DFT may not use (16 atoms): 14 s on 4 vCPUs (AMD EPYC).", "Our DFT code, r²SCAN single point, 3 runs (16 atoms, spin-polarised): from 17 s (32 k-points) to 54 s (196 k-points, light settings) on 4 vCPUs (Intel Xeon), summing to 1.7 min.", "Our DFT code, r²SCAN single point, 19 runs (spin-polarised): from 16 s (16 atoms, 256 k-points, light settings) to 3.1 min (32 atoms, 128 k-points, light settings) on 16 vCPUs (Intel Xeon), summing to 21 min.", "Our DFT code, r²SCAN relaxation (16 atoms, 196 k-points, spin-polarised, 5 steps): 42 s on 16 vCPUs (Intel Xeon).", "Our DFT code, r²SCAN single point with band energies (16 atoms, 1,152 k-points, bands at 111 k-points, spin-polarised): 48 s on 16 vCPUs (AMD EPYC).", "Our DFT code, r²SCAN single point with density of states (16 atoms, 98 k-points, 784-point k-mesh for the density of states, spin-polarised): 45 s on 16 vCPUs (Intel Xeon).", "Our DFT code, r²SCAN+SOC single point with density of states (16 atoms, 98 k-points, 784-point k-mesh for the density of states): 1.8 min on 16 vCPUs (Intel Xeon).", "Together these used 6.7 vCPU-hours."]}}